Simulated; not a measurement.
{"formula": "Zr2Ni2AlSb", "space_group": "I-42d", "property": "dielectric response", "method": {"name": "r²SCAN perturbation theory, at 0 K", "program": "dft"}, "notes": ["In our tests on crystals that have gaps under 1.5 eV and no Pb or Bi, the electronic permittivity was up to 40% off.", "The indices and the reflectance, at normal incidence, hold well below the gap and above the vibrations, and the polarisability is by Clausius and Mossotti's relation. A single permittivity is a mean over directions, and the single index and the reflectance follow from the mean electronic permittivity. The principal indices are listed lowest first, and the birefringence is their spread.", "Tensors have x along a and y in the plane of a and b, and a Born tensor is that of the atom at its site's listed position, with a row for each direction of the field.", "The listed frequencies are harmonic, at Γ and transverse, with each degenerate set given once. Stability away from Γ wasn't calculated.", "The static permittivity is for a cell that keeps its shape, so it leaves out any part from a piezoelectric strain.", "The values leave out spin–orbit coupling.", "The remaining notes are on the crystal's structure and ground state.", "In an intermetallic compound, boride, carbide or silicide of a transition metal, the gap in r²SCAN can be too wide as well as too narrow."], "caution": "Some of these results are doubtful; see the notes after them.", "values": {"static_permittivity": 26.0, "electronic_permittivity": 20.2, "ionic_permittivity": 5.79, "refractive_index": 4.49, "principal_refractive_indices": [4.49, 4.49, 4.495], "birefringence": 0.005, "reflectance_below_the_gap": 0.404, "electronic_polarisability_Å3_per_formula_unit": 22.6, "static_permittivity_tensor": [[26.0, 0, 0], [0, 26.0, 0], [0, 0, 25.9]], "electronic_permittivity_tensor": [[20.2, 0, 0], [0, 20.2, 0], [0, 0, 20.2]], "born_charges_e": [{"site": "Zr", "mean": 2.65, "tensor": [[2.83, 0.51, 0], [0.49, 2.49, 0], [0, 0, 2.64]]}, {"site": "Ni", "mean": -3.72, "tensor": [[-3.76, 0, 0], [0, -3.72, -0.17], [0, -0.47, -3.68]]}, {"site": "Al", "mean": 1.19, "tensor": [[1.25, 0.14, 0], [-0.14, 1.25, 0], [0, 0, 1.06]]}, {"site": "Sb", "mean": 0.95, "tensor": [[0.9, -0.23, 0], [0.23, 0.9, 0], [0, 0, 1.03]]}], "infrared_active_frequencies_cm-1": [108, 120, 135, 163, 176, 187, 216, 225, 236, 238, 246, 298, 306, 311], "permittivity_that_each_adds": [0.01, 0.04, 0.0, 0.06, 0.15, 0.07, 0.66, 1.23, 1.84, 1.16, 0.31, 0.08, 0.14, 0.03], "other_optical_frequencies_cm-1": [105, 180, 180, 186, 205, 209, 223, 230, 329], "highest_polar_longitudinal_frequency_cm-1": 312}, "structure": {"cell": {"a": 6.022, "c": 12.049}, "sites": [["Zr", "8c", 0, 0, 0.244], ["Ni", "8d", 0.2454, 0.25, 0.125], ["Al", "4a", 0, 0, 0], ["Sb", "4b", 0, 0, 0.5]], "relaxed_in": "r²SCAN", "starting_structure": "a calculated one from the Open Quantum Materials Database"}, "ground_state": {"method": "r²SCAN", "program": "dft", "energy_above_hull_meV_per_atom": 0, "magnetic_order": "none"}, "notes_on_the_results": {"notes": ["The k-mesh may be coarse for the vibrations. It wasn't refined further, since a small error in their forces would change the static permittivity by under 4%.", "The least direct gap is only 0.71 eV in r²SCAN, whose gaps are usually too narrow, so the electronic permittivity and the figures that grow with it may be too large. In our tests r²SCAN's ε∞ was 7% above measurement in GaAs, but 29% in Cu₂O, whose band edge has d states.", "Of the 5.79 that the ions add to the mean permittivity, 1.84 comes from the vibration at 236 cm⁻¹ (kinetic energy 60% Zr and 30% Ni), 1.23 from that at 225 cm⁻¹ (44% Ni, 29% Sb and 24% Zr) and 1.16 from that at 238 cm⁻¹ (79% Ni and 17% Zr). The lowest vibration that adds 0.1 or more is at 176 cm⁻¹ (72% Ni, 14% Zr and 14% Sb), and adds 0.15. The polar vibrations' mean frequency, weighted by what each adds and taken over inverse squares, is 229 cm⁻¹.", "The lowest optical vibration's kinetic energy is 51% Sb and 44% Zr, and the highest one's 84% Al and 14% Zr."], "on_the_method": {"known_error": "In our tests against measurements, in r²SCAN, electronic permittivities over 5, in transition metals' compounds, were typically 16% too high (12 crystals), and static ones from 20 to 40 were 16% off (20, mostly measured at room temperature)."}}, "run_times": {"this_property": ["r²SCAN DFPT Γ-point phonons, permittivity and Born charges with their ground state (12 atoms, 200 k-points, further k-points of its own for the field's response): 1.7 min on 16 vCPUs (AMD EPYC)."]}}